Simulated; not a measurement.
{"formula": "KYTi2O6", "space_group": "C2/c", "property": "Bader charges", "method": {"name": "r²SCAN, with Bader's analysis of the density", "program": "our DFT code", "known_error": "In our tests on over 100 crystals, our DFT code's and VASP's mean charges of an element differed by 0.01 e in the median, and by about 0.3 e at most, in perchlorates, where our DFT code's match a calculation with all the electrons."}, "notes": ["Sites are numbered by element in the order of the structure's list, and are given only where an element's atoms differ by 0.05 e or more.", "A Bader charge is not an oxidation state: in a salt it's usually smaller, and in an alloy it also counts how the atoms share the space.", "Our own script averages the atoms' charges, and gives any maximum of the density on a bond between two like atoms of a non-metal or metalloid to those atoms.", "The remaining notes are on the crystal's structure and ground state.", "In a wide-gap oxide of Ti, V, Nb, Ta, Mo or W, the gap in r²SCAN is typically 0 to 15% below the measured edge of absorption, by our tests."], "structure": {"cell": {"a": 10.625, "b": 9.902, "c": 6.022, "beta": 105.89}, "sites": [["K", "4e", 0, 0.1888, 0.25], ["Y", "4e", 0, 0.5965, 0.25], ["Ti", "8f", 0.2105, 0.0882, 0.7831], ["O", "8f", 0.1112, 0.422, 0.1293], ["O", "8f", 0.147, 0.2522, 0.7152], ["O", "8f", 0.1505, 0.0129, 0.0165]], "relaxed_in": "r²SCAN", "starting_structure": "a calculated one from the Alexandria database"}, "values": {"mean_charges_e": {"K": 0.86, "Y": 2.27, "Ti": 2.25, "O": -1.27}, "charges_of_unlike_sites_e": {"O1": -1.33, "O2": -1.25, "O3": -1.23}, "mean_basin_volumes_Å3": {"K": 18.6, "Y": 12.6, "Ti": 8.4, "O": 17.4}}, "ground_state": {"method": "r²SCAN", "program": "our DFT code", "energy_above_hull_meV_per_atom": 20, "magnetic_order": "none"}, "run_times": {"this_property": ["Our DFT code, r²SCAN single point with Bader charges (20 atoms, 120 k-points): 12 s on 16 vCPUs (Intel Xeon)."]}}